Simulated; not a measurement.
{"formula": "FeI2", "space_group": "C2/m", "property": "altermagnetism and spin splitting", "method": {"name": "r²SCAN+U+rVV10 (U = 2.5 eV on Fe)", "program": "dft", "known_error": "Its classing of a given order agreed with a second analysis for all 137 antiferromagnets in our tests, so it is as sure as the calculated order and structure."}, "notes": ["These values belong to the calculated collinear order, which may well not be the real one, and another order would have others.", "In the calculated order, spins are opposed in all of the Fe–Fe pairs at 4.04 Å and in none at 4.12 Å. The real crystal's pattern can be another.", "The values leave out spin–orbit coupling.", "The remaining notes are on the crystal's structure and ground state.", "In our tests on five chlorides and bromides, the gap in r²SCAN with a U was up to 1.5 eV too narrow.", "With spin–orbit coupling a gap in r²SCAN+U+rVV10 is usually too narrow, so it needn't be nearer the real one than the gap without.", "r²SCAN+U+rVV10 can choose the wrong magnetic order, or give one to a crystal that really has none.", "With a U, an order of the d orbitals can distort a crystal far more than it really does."], "caution": "The crystal's structure or ground state is in some doubt; see the notes after the results.", "values": {"is_altermagnet": false, "largest_spin_moment_within_a_sphere_μB": 3.63}, "measured": ["Measured on FeI2 (CdI2 type, P-3m1): ordered moment 3.7 μB (for Fe).", "Measured on FeI2 (P-3m1): ordered moment 3.7 μB (for Fe)."], "structure": {"cell": {"a": 6.956, "b": 4.119, "c": 6.773, "beta": 90.5}, "sites": [["Fe", "2a", 0, 0, 0], ["I", "4i", 0.3326, 0, 0.2397]], "relaxed_in": "r²SCAN+U+rVV10 (U = 2.5 eV on Fe)", "starting_structure": "a calculated one from the Materials Project"}, "ground_state": {"method": "r²SCAN+U+rVV10", "program": "dft", "energy_above_hull_meV_per_atom": 0, "magnetic_order": "antiferromagnetic"}, "notes_on_the_results": {"notes": ["It isn't an altermagnet, since a translation takes one spin's atoms to the other's, which makes the two spins' bands the same at every k-point. None of the orders that were searched is one.", "The remaining notes are on the crystal's structure and ground state.", "The crystal's relaxation began in space group P-3m1 with 3 atoms in the primitive cell, and didn't keep that symmetry.", "An estimate puts this formula's other structure higher. It rests on a stored DFT result in the DFT code's r²SCAN+U, shifted by a fit to the scale of the DFT code's r²SCAN+U+rVV10. Only the shift depends on a structure that a learned potential relaxed.", "In rougher runs, whose k-points may differ, another magnetic order has nearly the lowest one's energy, and a gap in r²SCAN+U+rVV10 that is about 0.4 eV narrower."]}}